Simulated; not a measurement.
{"formula": "Cs2PtCl4F2", "space_group": "I4/mmm", "property": "spin–orbit splittings at the band edges", "method": {"name": "r²SCAN with spin–orbit coupling", "program": "dft", "known_error": "In our tests on 11 semiconductors with no atom heavier than tellurium, r²SCAN's split-off energies were typically 5% under the measured ones (in Carrier and Wei, arXiv:cond-mat/0403409), while its gaps are usually too narrow, and its spin splittings have had only one test against measurement (Sakano et al., arXiv:1205.3005)."}, "notes": ["The bands, and so the gap, were made self-consistent with spin–orbit coupling, with no atom moved.", "The crystal has an inversion, which with time reversal keeps every level twofold, so no band's spins are split.", "Coordinates of k are in the reciprocal axes of the conventional cell.", "The remaining notes are on the crystal's structure and ground state.", "In our tests on compounds of Rh, Ir, Pd, Pt or Au with oxygen or a halogen, the gap in r²SCAN+rVV10 was typically 30 to 50% narrower than HSE06's, which may itself be too wide.", "With spin–orbit coupling a gap in r²SCAN+rVV10 is usually too narrow, so it needn't be nearer the real one than the gap without."], "caution": "Some of these results are doubtful; see the notes after them.", "values": {"r²SCAN_gap_without_the_coupling_eV": 2.09, "r²SCAN_gap_with_the_coupling_eV": 1.97, "valence_top_at": "zone-boundary point k = (0.5, 0.5, 0)", "conduction_bottom_at": "zone-boundary point k = (0.5, 0.5, 0)", "valence_spin_splitting_meV": 0, "valence_spin_splitting_coefficient_α_eV_Å": 0, "conduction_spin_splitting_meV": 0, "conduction_spin_splitting_coefficient_α_eV_Å": 0}, "structure": {"cell": {"a": 6.783, "c": 10.389}, "sites": [["Cs", "4d", 0, 0.5, 0.25], ["Pt", "2a", 0, 0, 0], ["Cl", "8h", 0.2419, 0.2419, 0], ["F", "4e", 0, 0, 0.1893]], "relaxed_in": "r²SCAN+rVV10", "starting_structure": "a calculated one, made by putting other elements into a structure from the Materials Project or the Crystallography Open Database and relaxing it with the learned potential PET-OMat"}, "ground_state": {"method": "r²SCAN+rVV10", "program": "dft", "energy_above_hull_meV_per_atom": 36, "magnetic_order": "none"}, "notes_on_the_results": {"notes": ["Without the coupling, the valence edge at the zone-boundary point k = (0.5, 0.5, 0) has three levels within 444 meV. With it, the second pair of levels there lies 478 meV lower than the first, and the third 746 meV lower. The closest fit to one threefold level has a split-off energy of 531 meV, with the reverse of the coupling's sign in p orbitals. That doesn't count as a value, since levels so far apart may be unrelated, and fit by chance.", "Without the coupling, the conduction edge isn't a threefold level that lies clear of the other bands, so it gets no split-off energy."]}, "run_times": {"this_property": ["r²SCAN single point, 2 runs (9 atoms): 8 s (75 k-points) and 18 s (200 k-points) on 4 vCPUs (Intel Xeon).", "r²SCAN single point with band energies, 2 runs (9 atoms, 75 k-points): 9 s (bands at 4 k-points) and 12 s (bands at 35 k-points) on 4 vCPUs (Intel Xeon).", "r²SCAN+SOC single point with band energies (9 atoms, 75 k-points, with a search for the band edges over many further k-points): 17 s on 16 vCPUs (Intel Xeon).", "Together these used 7.7 vCPU-minutes."]}}